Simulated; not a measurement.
{"material": "amorphous AlN", "defect": "S in place of N", "method": "These results are calculated by density functional theory, in the hybrid HSE06 unless a key names another functional. The film is modelled by 6 periodic cells, with no surface, which were chosen from 12 for a low energy and a wide gap. First the learned potential PET-MAD-S 1.6 quenched them from the melt at about 100 K/ps, with springs to keep hot anions from pairing. r²SCAN then aged each by keeping whichever of over 100 local disturbances lowered it, and r²SCAN+rVV10 relaxed it to zero stress. Plain r²SCAN then relaxed its atoms once more. Each site is a random N atom of a cell. The film only relaxes about the defect, and isn't melted or annealed with it, so an impurity that was there during growth may be bonded otherwise. Our plane-wave PAW DFT code relaxed each charge at fixed volume and spin, first in r²SCAN (500 eV) from distorted starts and from the neighbouring charges' structures, and then in HSE06 (450 eV) from the best of those, at the k-point (¼, ¼, ¼), with Γ too for the band edges. Spin–orbit coupling and zero-point motion are left out. Charged cells have Kumagai and Oba's correction, and vertical levels that of Gake et al., both in our own code, with the film's dielectric constants from perturbation theory in r²SCAN, at Γ in one to three of its cells. A carrier that is trapped away from the defect gets a point charge of its own, even in a neutral cell. With a distant carrier the correction is rough, and can be off by more than the error stated below.", "known_error": "In our tests, mostly on vacancies, H and main-group guests in oxides and nitrides, a site's thermodynamic level in HSE06 moved by 0.05 eV in VASP at the same structures (root mean square), by 0.2 in a cell four times as large, and by 0.2 with 60% more starts, which moved a mean of six sites by 0.1. Most hardly moved, and a few by 1 eV or more. Those starts moved HSE06's vertical levels by 0.4 eV, and formation energies in both HSE06 and r²SCAN by 0.2, apart from two sites in Si₃N₄. Where we compared them, HSE06's gaps of such cells lay from about 1.5 eV under measured ones (SiO₂ and AlN) to about 1 over (Nb₂O₅), so whether a level near an edge is in a real film's gap isn't settled.", "check_against_measurements": "We found no measured level of an identified defect in an amorphous nitride. In HSE06, eleven vertical levels in amorphous oxides were 0.9 eV from measured absorption, photoemission and detrapping energies (root mean square), which misses our bar of 0.6, though an absorption also has the attraction that these leave out. The error in a change was 1.2 eV, against 2.1 for predicting none. HSE06's thermodynamic levels in two silicate glasses failed against redox potentials in melts: under 80% of pairs were in order, and changes were worse than predicting none. A melt compensates each charge and these cells don't, and the errors follow the defect's charge, by about 1 eV for each unit.", "definitions": "A level is the Fermi level at which two relaxed charges are equal in energy, whatever barrier lies between them. A vertical level keeps the atoms of its first charge, and has no attraction between electron and hole. Each method's edges are its own highest filled and lowest empty levels of the same cell with nothing added. They can be tail states, and they and the film's own traps can lie on the miscoordinated atoms that a fast quench leaves. U is the level at which a charge gains an electron less that at which it loses one. It is given only at sites where every carrier is on or beside the defect, so its mean needn't be the difference of the mean levels. A carrier counts as spread if under about half of it lies in a sphere of 15 atoms' volume. So small a cell can't hold a shallow, hydrogen-like state. A state with no unpaired electron is spin-restricted. Each method has its own state of each charge, which is the lowest that it found, except that one with a spread carrier has to be 0.7 eV lower to count, and one with a carrier trapped elsewhere 0.5 eV. Charges that weren't tried can be lower, as the film itself can trap further carriers. A bond is any contact within 0.45 Å of the covalent radii's sum that no third atom bridges at over 80°. But two cations, or two anions, that have two N or O neighbours in common count as bonded only if they share a filled orbital near the gap. Formation energies have the Fermi level at the method's own valence edge, and exchange atoms with orthorhombic S₈ and N₂ molecules. They leave out what the glass itself gained, where undoing the defect shows a gain. An atom's spin or share is that in its Voronoi cell. Where a state lists contacts between the film's cations, two that have an N or O neighbour in common appear only if they share a filled orbital near the gap. A real bond can be missing from that list.", "charges_tried": ["+2", "+1", "0", "−1"], "site": "2 of 6", "place_angstrom": [6.37, 5.2, 8.84], "bonds_of_the_N_that_was_there_in_r2scan": "Al at 1.91, Al at 1.91, Al at 1.99, Al at 2.00 Å", "the_host_cells_atoms_by_number_of_bonds_in_r2scan": {"Al": {"4": 53, "5": 1}, "N": {"3": 3, "4": 47, "5": 4}}, "structure_before_relaxing_made_from_the_r2scan_host": {"lattice_angstrom": [[10.742, 0.172, 0.075], [0.171, 10.471, 0.019], [0.075, 0.019, 10.5]], "positions_angstrom": {"Al1": [9.69, 9.72, 7.01], "Al2": [7.96, 9.55, 8.85], "Al3": [1.44, 8.72, 1.85], "Al4": [10.16, 3.33, 4.6], "Al5": [1.28, 1.57, 2.38], "Al6": [2.78, 4.2, 3.59], "Al7": [6.83, 9.28, 5.99], "Al8": [10.4, 0.65, 5.07], "Al9": [3.72, 4.51, 6.25], "Al10": [6.94, 7.58, 0.32], "Al11": [4.84, 2.05, 5.24], "Al12": [8.0, 5.12, 9.97], "Al13": [9.15, 7.67, 5.15], "Al14": [3.3, 7.26, 6.69], "Al15": [6.4, 3.87, 7.47], "Al16": [8.23, 5.8, 2.76], "Al17": [6.17, 9.57, 2.76], "Al18": [10.28, 2.61, 10.4], "Al19": [5.05, 0.64, 0.09], "Al20": [1.23, 2.84, 7.43], "Al21": [0.98, 8.17, 5.29], "Al22": [10.29, 7.04, 7.98], "Al23": [7.89, 0.33, 0.85], "Al24": [9.66, 4.16, 7.92], "Al25": [7.35, 6.65, 7.87], "Al26": [6.03, 6.6, 5.17], "Al27": [0.75, 3.98, 2.06], "Al28": [9.0, 8.18, 1.91], "Al29": [2.38, 1.64, 5.2], "Al30": [8.74, 3.0, 1.98], "Al31": [2.7, 0.1, 10.37], "Al32": [10.61, 9.78, 9.91], "Al33": [7.98, 2.14, 9.49], "Al34": [5.94, 2.25, 2.35], "Al35": [1.61, 10.34, 7.5], "Al36": [5.25, 5.43, 2.08], "Al37": [3.67, 3.27, 0.72], "Al38": [10.5, 6.81, 0.25], "Al39": [5.08, 8.67, 8.66], "Al40": [6.81, 4.18, 4.36], "Al41": [0.39, 6.34, 3.15], "Al42": [6.09, 0.75, 7.74], "Al43": [3.8, 10.45, 2.84], "Al44": [4.26, 8.19, 0.99], "Al45": [1.86, 4.78, 9.13], "Al46": [0.87, 5.23, 5.67], "Al47": [8.82, 1.64, 6.78], "Al48": [7.56, 1.15, 4.05], "Al49": [3.49, 7.35, 3.75], "Al50": [4.03, 9.53, 5.79], "Al51": [2.53, 5.95, 1.22], "Al52": [3.65, 2.29, 8.17], "Al53": [4.74, 5.85, 9.6], "Al54": [2.29, 7.85, 9.4], "N55": [0.79, 4.61, 3.87], "N56": [3.53, 5.72, 2.81], "N57": [0.39, 3.41, 9.02], "N58": [9.34, 7.14, 3.39], "N59": [7.48, 7.48, 6.11], "N60": [5.32, 9.75, 7.14], "N61": [4.55, 7.74, 5.32], "N62": [1.57, 7.81, 3.53], "N63": [0.93, 6.51, 9.1], "N64": [2.83, 3.93, 7.79], "N65": [2.39, 3.09, 2.1], "N66": [3.68, 1.76, 9.99], "N67": [10.7, 3.88, 6.39], "N68": [8.13, 2.98, 7.82], "N69": [7.93, 10.48, 7.16], "N70": [1.64, 9.71, 9.27], "N71": [3.88, 7.24, 8.48], "N72": [10.51, 8.65, 0.97], "N73": [5.34, 3.69, 1.46], "N74": [2.52, 7.71, 0.72], "N75": [2.37, 1.4, 7.1], "N76": [3.26, 4.91, 10.36], "N77": [5.11, 0.66, 1.93], "N78": [10.51, 0.79, 7.04], "N79": [9.68, 8.77, 8.57], "N80": [5.3, 2.29, 7.2], "N81": [2.29, 8.91, 6.43], "N82": [6.5, 5.85, 3.45], "N83": [7.02, 9.94, 4.32], "N84": [5.84, 4.86, 5.97], "N85": [10.11, 9.33, 5.25], "N86": [0.86, 1.57, 4.19], "N87": [4.47, 8.69, 2.73], "N88": [8.46, 3.47, 0.13], "N89": [6.22, 2.47, 4.19], "N90": [2.58, 5.88, 5.79], "N91": [8.96, 5.8, 8.41], "N92": [6.87, 8.1, 9.02], "N93": [9.37, 0.86, 10.11], "N94": [3.4, 3.2, 4.99], "N95": [10.62, 6.93, 6.13], "N96": [10.56, 2.64, 1.69], "N97": [3.75, 0.51, 4.64], "N98": [8.46, 6.46, 0.81], "N99": [8.97, 1.82, 4.99], "N100": [5.36, 6.72, 0.66], "N101": [0.66, 5.66, 1.41], "N102": [6.74, 0.72, 9.64], "N103": [7.73, 1.5, 2.19], "N104": [7.48, 9.09, 1.38], "N105": [2.2, 10.48, 1.74], "N106": [8.65, 4.13, 3.47], "N107": [4.48, 9.54, 10.19], "S108": [6.37, 5.2, 8.84]}}, "gap_in_hse06_ev": 3.49, "gap_in_r2scan_ev": 2.74, "levels": [{"charges": "+2/+1", "above_valence_edge_in_hse06_ev": 0.37, "below_conduction_edge_in_hse06_ev": 3.12, "above_valence_edge_in_r2scan_ev": -0.11, "notes_on_hse06": ["Here a carrier lies mainly on the film's atoms beyond the defect's first neighbours at charge +2, in a trap that the film has anyway or that the defect made."]}, {"charges": "+1/0", "above_valence_edge_in_hse06_ev": 3.06, "below_conduction_edge_in_hse06_ev": 0.43, "above_valence_edge_in_r2scan_ev": 2.4, "notes_on_hse06": ["Here a carrier lies mainly on the film's atoms beyond the defect's first neighbours at charge 0, in a trap that the film has anyway or that the defect made."]}, {"charges": "0/−1", "above_valence_edge_in_hse06_ev": 3.19, "below_conduction_edge_in_hse06_ev": 0.3, "above_valence_edge_in_r2scan_ev": 2.72, "notes_on_hse06": ["Here a carrier lies mainly on the film's atoms beyond the defect's first neighbours at charge 0 and −1, in a trap that the film has anyway or that the defect made."]}], "states_in_hse06": [{"charge": "+2", "unpaired_electrons": 1, "carriers": "some trapped elsewhere in the film", "lowest_of_the_charges_tried_at_fermi_levels": "below 0.37 eV", "formation_energy_in_r2scan_ev": -0.51, "correction_included_in_hse06_ev": 0.87, "bonds_of_the_added_S": "Al at 2.22, Al at 2.25, Al at 2.35, Al at 2.42 Å", "atoms_with_most_spin": [{"atom": "N90", "spin": 0.69, "from_the_added_atom_angstrom": 4.7, "bonds": "Al at 1.83, Al at 1.85, Al at 1.88 Å"}, {"atom": "N64", "spin": 0.18, "from_the_added_atom_angstrom": 3.8, "bonds": "Al at 1.88, Al at 1.91, Al at 1.92, Al at 2.00 Å"}], "other_minima": [{"uncorrected_energy_over_this_in_hse06_ev": 0.09, "unpaired_electrons": 1}], "unpaired_electrons_tried_in_either_method": [1], "starts": {"HSE06": 2, "r²SCAN": 12}, "largest_force_ev_per_angstrom": 0.005, "relaxed_positions_of_atoms_that_moved_over_0.15_angstrom": {"Al9": [3.87, 4.4, 6.23], "Al12": [8.3, 5.17, 10.09], "Al15": [6.48, 3.63, 7.18], "Al25": [7.5, 6.79, 7.84], "Al53": [4.45, 6.01, 9.75], "N90": [2.59, 5.73, 6.07], "S108": [6.26, 5.02, 8.94]}}, {"charge": "+1", "unpaired_electrons": 0, "lowest_of_the_charges_tried_at_fermi_levels": "above 0.37 eV and below 3.06 eV", "formation_energy_in_r2scan_ev": -0.62, "correction_included_in_hse06_ev": 0.28, "bonds_of_the_added_S": "Al at 2.22, Al at 2.25, Al at 2.35, Al at 2.43 Å", "unpaired_electrons_tried_in_either_method": [0], "starts": {"HSE06": 1, "r²SCAN": 8}, "largest_force_ev_per_angstrom": 0.008, "relaxed_positions_of_atoms_that_moved_over_0.15_angstrom": {"Al12": [8.3, 5.17, 10.09], "Al15": [6.46, 3.64, 7.18], "Al25": [7.49, 6.78, 7.83], "Al53": [4.43, 6.01, 9.73], "S108": [6.26, 5.01, 8.95]}}, {"charge": "0", "unpaired_electrons": 1, "carriers": "some trapped elsewhere in the film", "lowest_of_the_charges_tried_at_fermi_levels": "above 3.06 eV and below 3.19 eV", "formation_energy_in_r2scan_ev": 1.78, "bonds_of_the_added_S": "Al at 2.22, Al at 2.25, Al at 2.35, Al at 2.43 Å", "shortest_new_or_shortened_unbridged_contacts_between_the_films_cations": ["Al2–Al23 at 2.62 Å"], "atoms_with_most_spin": [{"atom": "Al2", "spin": 0.31, "from_the_added_atom_angstrom": 4.8, "bonds": "N at 1.86, N at 1.91, N at 1.97, N at 2.32, Al at 2.62 Å"}, {"atom": "Al23", "spin": 0.16, "from_the_added_atom_angstrom": 5.5, "bonds": "N at 1.86, N at 1.94, N at 2.03, N at 2.12, Al at 2.62 Å"}], "other_minima": [{"uncorrected_energy_over_this_in_hse06_ev": 0.14, "unpaired_electrons": 1}], "unpaired_electrons_tried_in_either_method": [1], "starts": {"HSE06": 3, "r²SCAN": 15}, "largest_force_ev_per_angstrom": 0.011, "relaxed_positions_of_atoms_that_moved_over_0.15_angstrom": {"Al12": [8.31, 5.19, 10.07], "Al15": [6.47, 3.63, 7.17], "Al23": [7.88, 0.22, 0.72], "Al25": [7.48, 6.76, 7.82], "Al53": [4.44, 6.02, 9.73], "N102": [6.68, 0.85, 9.64], "N104": [7.39, 9.04, 1.51], "S108": [6.25, 4.99, 8.95]}}, {"charge": "−1", "unpaired_electrons": 0, "carriers": "some trapped elsewhere in the film", "lowest_of_the_charges_tried_at_fermi_levels": "above 3.19 eV", "formation_energy_in_r2scan_ev": 4.5, "correction_included_in_hse06_ev": 0.17, "bonds_of_the_added_S": "Al at 2.22, Al at 2.28, Al at 2.37, Al at 2.43 Å", "shortest_new_or_shortened_unbridged_contacts_between_the_films_cations": ["Al15–Al40 at 2.56 Å"], "trapped_pairs": [{"what": "a pair of electrons", "mainly_on": [{"atom": "Al40", "share": 0.27, "from_the_added_atom_angstrom": 4.7, "bonds": "N at 1.88, N at 1.95, N at 2.02, Al at 2.56 Å"}, {"atom": "Al15", "share": 0.2, "from_the_added_atom_angstrom": 2.4, "bonds": "N at 1.92, N at 1.98, N at 2.14, S at 2.37, Al at 2.56 Å"}, {"atom": "N84", "share": 0.15, "from_the_added_atom_angstrom": 2.9, "bonds": "Al at 1.83, Al at 1.84, Al at 1.92 Å"}]}], "other_minima": [{"uncorrected_energy_over_this_in_hse06_ev": 0.27, "unpaired_electrons": 2}], "unpaired_electrons_tried_in_either_method": [0, 2], "starts": {"HSE06": 2, "r²SCAN": 20}, "largest_force_ev_per_angstrom": 0.032, "relaxed_positions_of_atoms_that_moved_over_0.15_angstrom": {"Al9": [3.61, 4.61, 6.32], "Al12": [8.3, 5.12, 10.09], "Al15": [6.52, 3.85, 6.92], "Al40": [7.24, 4.05, 4.47], "Al53": [4.48, 5.97, 9.72], "N82": [6.56, 5.71, 3.54], "N84": [5.33, 5.25, 6.37], "N90": [2.46, 5.98, 5.82], "N106": [8.84, 4.09, 3.34], "S108": [6.28, 4.86, 9.05]}}]}